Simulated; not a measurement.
{"material": "amorphous Hf₀.₈Ga₀.₂O₁.₉ on GaN", "family": "amorphous insulators on GaN and silicon carbide", "design": {"channel": "GaN", "host": "Hf", "guest": "Ga", "share": 0.2, "nitrogen": 0}, "what": "one periodic stack of amorphous Hf₀.₈Ga₀.₂O₁.₉ and GaN(0001), with two interfaces", "formula": "Ga128Hf32H18N120O85", "method": "Quenched from the melt with the learned potential PET-MAD, and partly relaxed in r²SCAN with the channel's inner planes held. The barriers use this stack's line-up, HSE06 edges for the channel, and dielectric-dependent PBE0 edges for the vibrating glass. The channel is two mirrored halves, whose backs are capped with hydrogen and face each other across a gap.", "check_against_measurements": {"summary": "Barriers for holes were compared with 18 photoemission values from three groups, mostly of simple oxides on GaN. A change of insulator within one group's values was 0.63 eV off, against 1.03 eV for predicting no change, but among the metal oxides alone it was hardly better than predicting no change. Barriers for electrons failed the same check (1.6 eV off, no better than no change), and oxynitrides, the interface's own dipole and the other properties are unchecked.", "properties": {"barrier for holes": {"bar": "missed, with an error in a change of 0.63 eV, where 0.5 was allowed and predicting no change gives 1.03", "least_change_taken_as_resolved": "0.65 eV"}}, "failed": {"barrier for electrons": "an error in a change of 1.63 eV, against a bar of 0.50 and 1.60 for predicting no change"}}, "known_limit": "Against 12 measured cases on GaN and SiC, ten of this method's conduction edges were within about 0.8 eV, as often high as low. MgO's was about 3 eV too low, and that of an oxide of Al and Ti 1.5 eV too high. So a change in the barrier for electrons between insulators was no better than predicting none.", "caveats": ["By our own rule, a cell is partly crystallised if its cations' strongest Bragg peak is over half a perfect crystal's. Glassy ones have 0.15 to 0.4 of it, and some lie between.", "The hybrid's gaps of these glasses can miss those of real films by about 2 eV either way. Silica's is 9.9 eV against a measured 8.9 (Afanas'ev and Stesmans, 2000), and MgO's barriers on GaN are 2.3 eV for holes and 0.1 for electrons, against a measured 1.2 and 2.8 (Supardan and colleagues, 2019)."], "against_photoemission": "This very pair wasn't compared. In the check's HfO₂ on GaN, the barrier for holes is 0.31 eV above the median of 2 series of measurements (whose values span 1.3 eV). This design may miss by another amount.", "quench_ps": 13.8, "partly_crystallised": false, "strongest_bragg_peak_of_the_cations": 0.3, "barriers_ev": {"electrons": 2.086, "holes": 0.48}, "r2scan_gap_at_one_k_point_ev": 2.29, "largest_force_left_ev_angstrom": 0.075, "structure_from_learned_potential": {"lattice_angstrom": [[9.567, 5.524, 0.0], [-9.567, 5.524, 0.0], [0.0, 0.0, 46.472]], "sites_fractional": [["Ga", 0.0063, 0.5078, 0.6044], ["Ga", 0.1757, 0.8387, 0.6025], ["Ga", 0.0034, 0.0012, 0.6036], ["Ga", 0.1661, 0.3304, 0.6056], ["Ga", 0.3352, 0.6685, 0.6022], ["Ga", 0.3371, 0.171, 0.6033], ["Ga", 0.5032, 0.5012, 0.605], ["Ga", 0.6678, 0.8336, 0.6057], ["Ga", 0.5062, 0.0053, 0.6022], ["Ga", 0.6701, 0.3366, 0.6004], ["Ga", 0.8352, 0.6696, 0.603], ["Ga", 0.8395, 0.1688, 0.6024], ["N", 0.171, 0.6712, 0.5887], ["N", 0.3402, 0.0065, 0.5894], ["N", 0.168, 0.1673, 0.5897], ["N", 0.3341, 0.4981, 0.5916], ["N", 0.5037, 0.8361, 0.5898], ["N", 0.5022, 0.3365, 0.5893], ["N", 0.6668, 0.6679, 0.5903], ["N", 0.8349, 0.9992, 0.5904], ["N", 0.6737, 0.1706, 0.589], ["N", 0.8386, 0.5048, 0.5897], ["N", 0.0048, 0.8351, 0.5905], ["N", 0.005, 0.3386, 0.5908], ["Ga", 0.1671, 0.6672, 0.5473], ["Ga", 0.3343, 0.001, 0.5475], ["Ga", 0.1666, 0.1669, 0.5479], ["Ga", 0.3333, 0.4991, 0.5485], ["Ga", 0.501, 0.8336, 0.5479], ["Ga", 0.4996, 0.3339, 0.5475], ["Ga", 0.6661, 0.6668, 0.5482], ["Ga", 0.833, 0.9991, 0.5481], ["Ga", 0.6676, 0.1668, 0.5471], ["Ga", 0.8349, 0.5013, 0.5476], ["Ga", 0.0007, 0.8337, 0.548], ["Ga", 0.0014, 0.3346, 0.5483], ["N", 0.0, 0.5, 0.5341], ["N", 0.1667, 0.8333, 0.5341], ["N", 0.0, 0.0, 0.5341], ["N", 0.1667, 0.3333, 0.5341], ["N", 0.3333, 0.6667, 0.5341], ["N", 0.3333, 0.1667, 0.5341], ["N", 0.5, 0.5, 0.5341], ["N", 0.6667, 0.8333, 0.5341], ["N", 0.5, 0.0, 0.5341], ["N", 0.6667, 0.3333, 0.5341], ["N", 0.8333, 0.6667, 0.5341], ["N", 0.8333, 0.1667, 0.5341], ["Ga", 0.0, 0.5, 0.492], ["Ga", 0.1667, 0.8333, 0.492], ["Ga", 0.0, 0.0, 0.492], ["Ga", 0.1667, 0.3333, 0.492], ["Ga", 0.3333, 0.6667, 0.492], ["Ga", 0.3333, 0.1667, 0.492], ["Ga", 0.5, 0.5, 0.492], ["Ga", 0.6667, 0.8333, 0.492], ["Ga", 0.5, 0.0, 0.492], ["Ga", 0.6667, 0.3333, 0.492], ["Ga", 0.8333, 0.6667, 0.492], ["Ga", 0.8333, 0.1667, 0.492], ["N", 0.1667, 0.6667, 0.4782], ["N", 0.3333, 1.0, 0.4782], ["N", 0.1667, 0.1667, 0.4782], ["N", 0.3333, 0.5, 0.4782], ["N", 0.5, 0.8333, 0.4782], ["N", 0.5, 0.3333, 0.4782], ["N", 0.6667, 0.6667, 0.4782], ["N", 0.8333, 1.0, 0.4782], ["N", 0.6667, 0.1667, 0.4782], ["N", 0.8333, 0.5, 0.4782], ["N", 0.0, 0.8333, 0.4782], ["N", 1.0, 0.3333, 0.4782], ["Ga", 0.1667, 0.6667, 0.4361], ["Ga", 0.3333, 1.0, 0.4361], ["Ga", 0.1667, 0.1667, 0.4361], ["Ga", 0.3333, 0.5, 0.4361], ["Ga", 0.5, 0.8333, 0.4361], ["Ga", 0.5, 0.3333, 0.4361], ["Ga", 0.6667, 0.6667, 0.4361], ["Ga", 0.8333, 1.0, 0.4361], ["Ga", 0.6667, 0.1667, 0.4361], ["Ga", 0.8333, 0.5, 0.4361], ["Ga", 0.0, 0.8333, 0.4361], ["Ga", 1.0, 0.3333, 0.4361], ["N", 0.0, 0.5, 0.4223], ["N", 0.1667, 0.8333, 0.4223], ["N", 0.0, 0.0, 0.4223], ["N", 0.1667, 0.3333, 0.4223], ["N", 0.3333, 0.6667, 0.4223], ["N", 0.3333, 0.1667, 0.4223], ["N", 0.5, 0.5, 0.4223], ["N", 0.6667, 0.8333, 0.4223], ["N", 0.5, 0.0, 0.4223], ["N", 0.6667, 0.3333, 0.4223], ["N", 0.8333, 0.6667, 0.4223], ["N", 0.8333, 0.1667, 0.4223], ["Ga", 0.0, 0.5, 0.3802], ["Ga", 0.1667, 0.8333, 0.3802], ["Ga", 0.0, 0.0, 0.3802], ["Ga", 0.1667, 0.3333, 0.3802], ["Ga", 0.3333, 0.6667, 0.3802], ["Ga", 0.3333, 0.1667, 0.3802], ["Ga", 0.5, 0.5, 0.3802], ["Ga", 0.6667, 0.8333, 0.3802], ["Ga", 0.5, 0.0, 0.3802], ["Ga", 0.6667, 0.3333, 0.3802], ["Ga", 0.8333, 0.6667, 0.3802], ["Ga", 0.8333, 0.1667, 0.3802], ["N", 0.1667, 0.6667, 0.3664], ["N", 0.3333, 1.0, 0.3664], ["N", 0.1667, 0.1667, 0.3664], ["N", 0.3333, 0.5, 0.3664], ["N", 0.5, 0.8333, 0.3664], ["N", 0.5, 0.3333, 0.3664], ["N", 0.6667, 0.6667, 0.3664], ["N", 0.8333, 1.0, 0.3664], ["N", 0.6667, 0.1667, 0.3664], ["N", 0.8333, 0.5, 0.3664], ["N", 0.0, 0.8333, 0.3664], ["N", 1.0, 0.3333, 0.3664], ["H", 0.3333, 1.0, 0.3445], ["H", 0.1667, 0.1667, 0.3445], ["H", 0.3333, 0.5, 0.3445], ["H", 0.5, 0.8333, 0.3445], ["H", 0.6667, 0.6667, 0.3445], ["H", 0.6667, 0.1667, 0.3445], ["H", 0.8333, 0.5, 0.3445], ["H", 0.0, 0.8333, 0.3445], ["H", 1.0, 0.3333, 0.3445], ["Ga", 0.9974, 0.5006, 0.0001], ["Ga", 0.1616, 0.8297, 0.0019], ["Ga", 0.9992, 0.9995, 0.0004], ["Ga", 0.1621, 0.336, 0.0018], ["Ga", 0.3389, 0.6704, 0.0011], ["Ga", 0.3312, 0.1678, 0.0007], ["Ga", 0.4961, 0.4996, 0.0004], ["Ga", 0.6718, 0.8341, 0.0022], ["Ga", 0.503, 0.9993, 0.0005], ["Ga", 0.6625, 0.3334, 0.9988], ["Ga", 0.832, 0.6644, 0.0003], ["Ga", 0.8328, 0.1716, 0.0006], ["N", 0.1681, 0.666, 0.0137], ["N", 0.3333, 0.9988, 0.0129], ["N", 0.1645, 0.168, 0.0136], ["N", 0.3313, 0.5006, 0.0147], ["N", 0.5047, 0.8365, 0.0145], ["N", 0.4975, 0.3332, 0.0139], ["N", 0.6647, 0.6638, 0.0141], ["N", 0.8358, 0.0053, 0.0139], ["N", 0.6632, 0.1675, 0.0138], ["N", 0.8294, 0.497, 0.0136], ["N", 0.998, 0.8334, 0.0146], ["N", 0.9972, 0.336, 0.015], ["Ga", 0.1668, 0.6659, 0.056], ["Ga", 0.3338, 0.0, 0.0557], ["Ga", 0.1664, 0.1668, 0.0559], ["Ga", 0.3334, 0.5001, 0.0563], ["Ga", 0.5006, 0.8339, 0.0564], ["Ga", 0.5003, 0.3336, 0.0558], ["Ga", 0.6664, 0.6657, 0.0561], ["Ga", 0.8342, 0.0014, 0.056], ["Ga", 0.6663, 0.1672, 0.0558], ["Ga", 0.8326, 0.4992, 0.0556], ["Ga", 0.9995, 0.8333, 0.0563], ["Ga", 0.9995, 0.3338, 0.0564], ["N", 0.0, 0.5, 0.0697], ["N", 0.1667, 0.8333, 0.0697], ["N", 0.0, 0.0, 0.0697], ["N", 0.1667, 0.3333, 0.0697], ["N", 0.3333, 0.6667, 0.0697], ["N", 0.3333, 0.1667, 0.0697], ["N", 0.5, 0.5, 0.0697], ["N", 0.6667, 0.8333, 0.0697], ["N", 0.5, 0.0, 0.0697], ["N", 0.6667, 0.3333, 0.0697], ["N", 0.8333, 0.6667, 0.0697], ["N", 0.8333, 0.1667, 0.0697], ["Ga", 0.0, 0.5, 0.1118], ["Ga", 0.1667, 0.8333, 0.1118], ["Ga", 0.0, 0.0, 0.1118], ["Ga", 0.1667, 0.3333, 0.1118], ["Ga", 0.3333, 0.6667, 0.1118], ["Ga", 0.3333, 0.1667, 0.1118], ["Ga", 0.5, 0.5, 0.1118], ["Ga", 0.6667, 0.8333, 0.1118], ["Ga", 0.5, 0.0, 0.1118], ["Ga", 0.6667, 0.3333, 0.1118], ["Ga", 0.8333, 0.6667, 0.1118], ["Ga", 0.8333, 0.1667, 0.1118], ["N", 0.1667, 0.6667, 0.1255], ["N", 0.3333, 1.0, 0.1255], ["N", 0.1667, 0.1667, 0.1255], ["N", 0.3333, 0.5, 0.1255], ["N", 0.5, 0.8333, 0.1255], ["N", 0.5, 0.3333, 0.1255], ["N", 0.6667, 0.6667, 0.1255], ["N", 0.8333, 1.0, 0.1255], ["N", 0.6667, 0.1667, 0.1255], ["N", 0.8333, 0.5, 0.1255], ["N", 0.0, 0.8333, 0.1255], ["N", 1.0, 0.3333, 0.1255], ["Ga", 0.1667, 0.6667, 0.1677], ["Ga", 0.3333, 1.0, 0.1677], ["Ga", 0.1667, 0.1667, 0.1677], ["Ga", 0.3333, 0.5, 0.1677], ["Ga", 0.5, 0.8333, 0.1677], ["Ga", 0.5, 0.3333, 0.1677], ["Ga", 0.6667, 0.6667, 0.1677], ["Ga", 0.8333, 1.0, 0.1677], ["Ga", 0.6667, 0.1667, 0.1677], ["Ga", 0.8333, 0.5, 0.1677], ["Ga", 0.0, 0.8333, 0.1677], ["Ga", 1.0, 0.3333, 0.1677], ["N", 0.0, 0.5, 0.1814], ["N", 0.1667, 0.8333, 0.1814], ["N", 0.0, 0.0, 0.1814], ["N", 0.1667, 0.3333, 0.1814], ["N", 0.3333, 0.6667, 0.1814], ["N", 0.3333, 0.1667, 0.1814], ["N", 0.5, 0.5, 0.1814], ["N", 0.6667, 0.8333, 0.1814], ["N", 0.5, 0.0, 0.1814], ["N", 0.6667, 0.3333, 0.1814], ["N", 0.8333, 0.6667, 0.1814], ["N", 0.8333, 0.1667, 0.1814], ["Ga", 0.0, 0.5, 0.2235], ["Ga", 0.1667, 0.8333, 0.2235], ["Ga", 0.0, 0.0, 0.2235], ["Ga", 0.1667, 0.3333, 0.2235], ["Ga", 0.3333, 0.6667, 0.2235], ["Ga", 0.3333, 0.1667, 0.2235], ["Ga", 0.5, 0.5, 0.2235], ["Ga", 0.6667, 0.8333, 0.2235], ["Ga", 0.5, 0.0, 0.2235], ["Ga", 0.6667, 0.3333, 0.2235], ["Ga", 0.8333, 0.6667, 0.2235], ["Ga", 0.8333, 0.1667, 0.2235], ["N", 0.1667, 0.6667, 0.2373], ["N", 0.3333, 1.0, 0.2373], ["N", 0.1667, 0.1667, 0.2373], ["N", 0.3333, 0.5, 0.2373], ["N", 0.5, 0.8333, 0.2373], ["N", 0.5, 0.3333, 0.2373], ["N", 0.6667, 0.6667, 0.2373], ["N", 0.8333, 1.0, 0.2373], ["N", 0.6667, 0.1667, 0.2373], ["N", 0.8333, 0.5, 0.2373], ["N", 0.0, 0.8333, 0.2373], ["N", 1.0, 0.3333, 0.2373], ["H", 0.3333, 1.0, 0.2593], ["H", 0.1667, 0.1667, 0.2593], ["H", 0.3333, 0.5, 0.2593], ["H", 0.5, 0.8333, 0.2593], ["H", 0.6667, 0.6667, 0.2593], ["H", 0.6667, 0.1667, 0.2593], ["H", 0.8333, 0.5, 0.2593], ["H", 0.0, 0.8333, 0.2593], ["H", 1.0, 0.3333, 0.2593], ["O", 0.0773, 0.5765, 0.7023], ["Hf", 0.1861, 0.6918, 0.6666], ["O", 0.4324, 0.6643, 0.9097], ["O", 0.0319, 0.2209, 0.8558], ["O", 0.6874, 0.0219, 0.9144], ["O", 0.1508, 0.9139, 0.8631], ["Ga", 0.2583, 0.0224, 0.6659], ["O", 0.5685, 0.4853, 0.9036], ["O", 0.5305, 0.7875, 0.858], ["O", 0.998, 0.9915, 0.9601], ["Ga", 0.6625, 0.9276, 0.7692], ["Hf", 0.8665, 0.0884, 0.8854], ["O", 0.8388, 0.3299, 0.9121], ["O", 0.1212, 0.654, 0.7987], ["O", 0.362, 0.515, 0.8611], ["Hf", 0.477, 0.9678, 0.7184], ["Hf", 0.7016, 0.1865, 0.6648], ["O", 0.6518, 0.8245, 0.6454], ["Ga", 0.9857, 0.3542, 0.9375], ["O", 0.7899, 0.8866, 0.7538], ["Hf", 0.5705, 0.6335, 0.8766], ["O", 0.8711, 0.9561, 0.8537], ["O", 0.2772, 0.8069, 0.9155], ["O", 0.3392, 0.6888, 0.6417], ["O", 0.6957, 0.9437, 0.8078], ["O", 0.2111, 0.861, 0.6425], ["O", 0.5126, 0.3888, 0.6958], ["O", 0.3799, 0.8209, 0.8106], ["O", 0.7599, 0.1041, 0.7501], ["O", 0.8817, 0.247, 0.7972], ["Hf", 0.9332, 0.8223, 0.8623], ["O", 0.2421, 0.9313, 0.786], ["O", 0.0987, 0.8752, 0.6883], ["O", 0.2127, 0.1544, 0.6935], ["O", 0.7292, 0.3497, 0.6929], ["O", 0.7444, 0.6754, 0.7883], ["O", 0.4643, 0.4768, 0.9611], ["Hf", 0.2856, 0.7718, 0.7706], ["O", 0.5788, 0.0999, 0.7977], ["Hf", 0.9056, 0.5598, 0.7257], ["Hf", 0.3286, 0.9848, 0.9401], ["O", 0.0333, 0.9784, 0.7411], ["O", 0.4876, 0.8541, 0.7535], ["O", 0.848, 0.6742, 0.9616], ["Ga", 0.7245, 0.5083, 0.7867], ["O", 0.004, 0.0546, 0.7943], ["Hf", 0.1887, 0.828, 0.8264], ["O", 0.432, 0.9391, 0.8722], ["O", 0.7152, 0.4392, 0.746], ["O", 0.815, 0.6355, 0.6961], ["Hf", 0.9168, 0.0765, 0.7313], ["Hf", 0.5484, 0.9671, 0.8335], ["O", 0.5397, 0.1578, 0.7434], ["Hf", 0.3367, 0.0716, 0.8745], ["Hf", 0.3401, 0.7292, 0.877], ["Hf", 0.7257, 0.2552, 0.7736], ["O", 0.6279, 0.3162, 0.959], ["O", 0.1466, 0.5265, 0.9184], ["Hf", 0.4045, 0.1471, 0.7934], ["O", 0.1623, 0.8243, 0.9614], ["Ga", 0.5081, 0.844, 0.6579], ["O", 0.9622, 0.9784, 0.9039], ["O", 0.2953, 0.239, 0.8108], ["Hf", 0.9114, 0.8309, 0.6742], ["Hf", 0.8894, 0.1038, 0.8212], ["O", 0.0885, 0.2586, 0.7486], ["Hf", 0.8568, 0.8128, 0.9342], ["Hf", 0.118, 0.4226, 0.721], ["Hf", 0.0424, 0.4553, 0.7869], ["Hf", 0.4862, 0.3468, 0.9325], ["Hf", 0.6813, 0.1916, 0.9326], ["O", 0.3817, 0.0518, 0.8327], ["O", 0.8488, 0.4476, 0.7953], ["O", 0.8171, 0.6694, 0.643], ["O", 0.6992, 0.8377, 0.9627], ["O", 0.316, 0.1501, 0.9607], ["O", 0.9569, 0.732, 0.9082], ["O", 0.2756, 0.4533, 0.6965], ["O", 0.9908, 0.8085, 0.8204], ["O", 0.0381, 0.5517, 0.6426], ["O", 0.3344, 0.1774, 0.6429], ["Ga", 0.1704, 0.2226, 0.7808], ["O", 0.1432, 0.3497, 0.9623], ["O", 0.9376, 0.4051, 0.7464], ["O", 0.3921, 0.07, 0.6954], ["O", 0.7427, 0.6619, 0.8589], ["O", 0.8528, 0.1762, 0.6434], ["O", 0.2957, 0.3249, 0.9208], ["O", 0.6482, 0.043, 0.6938], ["O", 0.1562, 0.3671, 0.805], ["O", 0.3879, 0.8087, 0.6887], ["O", 0.319, 0.2338, 0.8674], ["O", 0.4873, 0.1591, 0.9138], ["Hf", 0.3031, 0.5019, 0.9372], ["O", 0.8831, 0.9774, 0.6923], ["Hf", 0.123, 0.1335, 0.9297], ["O", 0.6773, 0.3366, 0.6404], ["Hf", 0.678, 0.4856, 0.6662], ["O", 0.1553, 0.2956, 0.6455], ["O", 0.2052, 0.5646, 0.756], ["O", 0.1742, 0.6822, 0.8557], ["O", 0.8293, 0.2118, 0.9624], ["O", 0.5396, 0.0206, 0.642], ["Hf", 0.0758, 0.6694, 0.93], ["Ga", 0.5816, 0.3087, 0.7204], ["Ga", 0.9877, 0.1486, 0.6646], ["O", 0.5055, 0.4758, 0.6453], ["O", 0.2983, 0.1776, 0.7578], ["O", 0.9949, 0.9954, 0.6437], ["O", 0.9688, 0.7082, 0.7532], ["O", 0.2172, 0.0306, 0.913], ["O", 0.579, 0.3315, 0.7924], ["O", 0.5081, 0.9891, 0.9584], ["Hf", 0.3267, 0.3383, 0.6725], ["O", 0.9755, 0.2399, 0.6984], ["O", 0.9979, 0.5126, 0.9604], ["Hf", 0.9254, 0.8376, 0.7775], ["O", 0.3846, 0.6823, 0.9622], ["Hf", 0.2386, 0.3289, 0.8439], ["Hf", 0.2201, 0.0299, 0.7272], ["Hf", 0.5651, 0.8345, 0.9348], ["O", 0.7443, 0.1022, 0.8536], ["O", 0.0059, 0.2174, 0.916], ["O", 0.6903, 0.7775, 0.91], ["O", 0.2743, 0.8776, 0.7348]]}, "structure_after_r2scan": {"lattice_angstrom": [[9.567, 5.524, 0.0], [-9.567, 5.524, 0.0], [0.0, 0.0, 46.472]], "sites_fractional": [["Ga", 0.0053, 0.5082, 0.6046], ["Ga", 0.1748, 0.8378, 0.6024], ["Ga", 0.0014, 0.9981, 0.6036], ["Ga", 0.1635, 0.3276, 0.6056], ["Ga", 0.3322, 0.6673, 0.6028], ["Ga", 0.336, 0.1695, 0.603], ["Ga", 0.501, 0.4996, 0.6051], ["Ga", 0.6649, 0.832, 0.6056], ["Ga", 0.5041, 0.0036, 0.6022], ["Ga", 0.6688, 0.3344, 0.6007], ["Ga", 0.8327, 0.6672, 0.6031], ["Ga", 0.8374, 0.167, 0.6024], ["N", 0.1696, 0.6705, 0.5885], ["N", 0.3392, 0.0057, 0.589], ["N", 0.1661, 0.1651, 0.5897], ["N", 0.3318, 0.4966, 0.5918], ["N", 0.5011, 0.8344, 0.5896], ["N", 0.5017, 0.3358, 0.5893], ["N", 0.6648, 0.6664, 0.5903], ["N", 0.8336, 0.9977, 0.5903], ["N", 0.6721, 0.1688, 0.5889], ["N", 0.8368, 0.503, 0.5896], ["N", 0.0028, 0.8324, 0.5904], ["N", 0.0034, 0.3379, 0.5909], ["Ga", 0.167, 0.6671, 0.5474], ["Ga", 0.3343, 0.001, 0.5475], ["Ga", 0.1664, 0.1667, 0.548], ["Ga", 0.333, 0.499, 0.5488], ["Ga", 0.5005, 0.8334, 0.548], ["Ga", 0.4997, 0.3339, 0.5477], ["Ga", 0.6658, 0.6666, 0.5483], ["Ga", 0.8328, 0.9989, 0.5482], ["Ga", 0.6674, 0.1667, 0.5473], ["Ga", 0.8348, 0.5011, 0.5478], ["Ga", 0.0004, 0.8333, 0.5481], ["Ga", 0.0013, 0.3348, 0.5485], ["N", 0.0, 0.5, 0.5341], ["N", 0.1667, 0.8333, 0.5341], ["N", 0.0, 0.0, 0.5341], ["N", 0.1667, 0.3333, 0.5341], ["N", 0.3333, 0.6667, 0.5341], ["N", 0.3333, 0.1667, 0.5341], ["N", 0.5, 0.5, 0.5341], ["N", 0.6667, 0.8333, 0.5341], ["N", 0.5, 0.0, 0.5341], ["N", 0.6667, 0.3333, 0.5341], ["N", 0.8333, 0.6667, 0.5341], ["N", 0.8333, 0.1667, 0.5341], ["Ga", 0.0, 0.5, 0.492], ["Ga", 0.1667, 0.8333, 0.492], ["Ga", 0.0, 0.0, 0.492], ["Ga", 0.1667, 0.3333, 0.492], ["Ga", 0.3333, 0.6667, 0.492], ["Ga", 0.3333, 0.1667, 0.492], ["Ga", 0.5, 0.5, 0.492], ["Ga", 0.6667, 0.8333, 0.492], ["Ga", 0.5, 0.0, 0.492], ["Ga", 0.6667, 0.3333, 0.492], ["Ga", 0.8333, 0.6667, 0.492], ["Ga", 0.8333, 0.1667, 0.492], ["N", 0.1667, 0.6667, 0.4782], ["N", 0.3333, 1.0, 0.4782], ["N", 0.1667, 0.1667, 0.4782], ["N", 0.3333, 0.5, 0.4782], ["N", 0.5, 0.8333, 0.4782], ["N", 0.5, 0.3333, 0.4782], ["N", 0.6667, 0.6667, 0.4782], ["N", 0.8333, 1.0, 0.4782], ["N", 0.6667, 0.1667, 0.4782], ["N", 0.8333, 0.5, 0.4782], ["N", 0.0, 0.8333, 0.4782], ["N", 1.0, 0.3333, 0.4782], ["Ga", 0.1667, 0.6667, 0.4361], ["Ga", 0.3333, 1.0, 0.4361], ["Ga", 0.1667, 0.1667, 0.4361], ["Ga", 0.3333, 0.5, 0.4361], ["Ga", 0.5, 0.8333, 0.4361], ["Ga", 0.5, 0.3333, 0.4361], ["Ga", 0.6667, 0.6667, 0.4361], ["Ga", 0.8333, 1.0, 0.4361], ["Ga", 0.6667, 0.1667, 0.4361], ["Ga", 0.8333, 0.5, 0.4361], ["Ga", 0.0, 0.8333, 0.4361], ["Ga", 1.0, 0.3333, 0.4361], ["N", 0.0, 0.5, 0.4223], ["N", 0.1667, 0.8333, 0.4223], ["N", 0.0, 0.0, 0.4223], ["N", 0.1667, 0.3333, 0.4223], ["N", 0.3333, 0.6667, 0.4223], ["N", 0.3333, 0.1667, 0.4223], ["N", 0.5, 0.5, 0.4223], ["N", 0.6667, 0.8333, 0.4223], ["N", 0.5, 0.0, 0.4223], ["N", 0.6667, 0.3333, 0.4223], ["N", 0.8333, 0.6667, 0.4223], ["N", 0.8333, 0.1667, 0.4223], ["Ga", 0.0, 0.5, 0.3802], ["Ga", 0.1667, 0.8333, 0.3802], ["Ga", 0.0, 0.0, 0.3802], ["Ga", 0.1667, 0.3333, 0.3802], ["Ga", 0.3333, 0.6667, 0.3802], ["Ga", 0.3333, 0.1667, 0.3802], ["Ga", 0.5, 0.5, 0.3802], ["Ga", 0.6667, 0.8333, 0.3802], ["Ga", 0.5, 0.0, 0.3802], ["Ga", 0.6667, 0.3333, 0.3802], ["Ga", 0.8333, 0.6667, 0.3802], ["Ga", 0.8333, 0.1667, 0.3802], ["N", 0.1667, 0.6667, 0.3664], ["N", 0.3333, 1.0, 0.3664], ["N", 0.1667, 0.1667, 0.3664], ["N", 0.3333, 0.5, 0.3664], ["N", 0.5, 0.8333, 0.3664], ["N", 0.5, 0.3333, 0.3664], ["N", 0.6667, 0.6667, 0.3664], ["N", 0.8333, 1.0, 0.3664], ["N", 0.6667, 0.1667, 0.3664], ["N", 0.8333, 0.5, 0.3664], ["N", 0.0, 0.8333, 0.3664], ["N", 1.0, 0.3333, 0.3664], ["H", 0.3333, 1.0, 0.3445], ["H", 0.1667, 0.1667, 0.3445], ["H", 0.3333, 0.5, 0.3445], ["H", 0.5, 0.8333, 0.3445], ["H", 0.6667, 0.6667, 0.3445], ["H", 0.6667, 0.1667, 0.3445], ["H", 0.8333, 0.5, 0.3445], ["H", 0.0, 0.8333, 0.3445], ["H", 1.0, 0.3333, 0.3445], ["Ga", 0.9956, 0.4977, 0.0001], ["Ga", 0.1604, 0.8278, 0.002], ["Ga", 0.9982, 0.9979, 0.0002], ["Ga", 0.1605, 0.3333, 0.0014], ["Ga", 0.3379, 0.6682, 0.0005], ["Ga", 0.3298, 0.1659, 0.0006], ["Ga", 0.4948, 0.4973, 0.9998], ["Ga", 0.6708, 0.8324, 0.0017], ["Ga", 0.5016, 0.9974, 0.0001], ["Ga", 0.6613, 0.3314, 0.9984], ["Ga", 0.8324, 0.6633, 0.9998], ["Ga", 0.8314, 0.1696, 0.0002], ["N", 0.1671, 0.6638, 0.0136], ["N", 0.3324, 0.9971, 0.013], ["N", 0.1635, 0.1662, 0.0137], ["N", 0.3303, 0.4986, 0.0144], ["N", 0.5037, 0.8344, 0.0143], ["N", 0.4966, 0.3318, 0.0137], ["N", 0.6643, 0.662, 0.0137], ["N", 0.8346, 0.0034, 0.0138], ["N", 0.6623, 0.1659, 0.0136], ["N", 0.8281, 0.4955, 0.0136], ["N", 0.9972, 0.8322, 0.0147], ["N", 0.9958, 0.3336, 0.0149], ["Ga", 0.1667, 0.6656, 0.0558], ["Ga", 0.3338, 0.9999, 0.0556], ["Ga", 0.1662, 0.1667, 0.0558], ["Ga", 0.3332, 0.4998, 0.056], ["Ga", 0.5005, 0.8338, 0.0561], ["Ga", 0.5002, 0.3336, 0.0556], ["Ga", 0.6663, 0.6654, 0.0557], ["Ga", 0.834, 0.0012, 0.0558], ["Ga", 0.6662, 0.1671, 0.0556], ["Ga", 0.8322, 0.499, 0.0555], ["Ga", 0.9992, 0.8332, 0.0562], ["Ga", 0.9993, 0.3336, 0.0562], ["N", 0.0, 0.5, 0.0697], ["N", 0.1667, 0.8333, 0.0697], ["N", 0.0, 0.0, 0.0697], ["N", 0.1667, 0.3333, 0.0697], ["N", 0.3333, 0.6667, 0.0697], ["N", 0.3333, 0.1667, 0.0697], ["N", 0.5, 0.5, 0.0697], ["N", 0.6667, 0.8333, 0.0697], ["N", 0.5, 0.0, 0.0697], ["N", 0.6667, 0.3333, 0.0697], ["N", 0.8333, 0.6667, 0.0697], ["N", 0.8333, 0.1667, 0.0697], ["Ga", 0.0, 0.5, 0.1118], ["Ga", 0.1667, 0.8333, 0.1118], ["Ga", 0.0, 0.0, 0.1118], ["Ga", 0.1667, 0.3333, 0.1118], ["Ga", 0.3333, 0.6667, 0.1118], ["Ga", 0.3333, 0.1667, 0.1118], ["Ga", 0.5, 0.5, 0.1118], ["Ga", 0.6667, 0.8333, 0.1118], ["Ga", 0.5, 0.0, 0.1118], ["Ga", 0.6667, 0.3333, 0.1118], ["Ga", 0.8333, 0.6667, 0.1118], ["Ga", 0.8333, 0.1667, 0.1118], ["N", 0.1667, 0.6667, 0.1255], ["N", 0.3333, 1.0, 0.1255], ["N", 0.1667, 0.1667, 0.1255], ["N", 0.3333, 0.5, 0.1255], ["N", 0.5, 0.8333, 0.1255], ["N", 0.5, 0.3333, 0.1255], ["N", 0.6667, 0.6667, 0.1255], ["N", 0.8333, 1.0, 0.1255], ["N", 0.6667, 0.1667, 0.1255], ["N", 0.8333, 0.5, 0.1255], ["N", 0.0, 0.8333, 0.1255], ["N", 1.0, 0.3333, 0.1255], ["Ga", 0.1667, 0.6667, 0.1677], ["Ga", 0.3333, 1.0, 0.1677], ["Ga", 0.1667, 0.1667, 0.1677], ["Ga", 0.3333, 0.5, 0.1677], ["Ga", 0.5, 0.8333, 0.1677], ["Ga", 0.5, 0.3333, 0.1677], ["Ga", 0.6667, 0.6667, 0.1677], ["Ga", 0.8333, 1.0, 0.1677], ["Ga", 0.6667, 0.1667, 0.1677], ["Ga", 0.8333, 0.5, 0.1677], ["Ga", 0.0, 0.8333, 0.1677], ["Ga", 1.0, 0.3333, 0.1677], ["N", 0.0, 0.5, 0.1814], ["N", 0.1667, 0.8333, 0.1814], ["N", 0.0, 0.0, 0.1814], ["N", 0.1667, 0.3333, 0.1814], ["N", 0.3333, 0.6667, 0.1814], ["N", 0.3333, 0.1667, 0.1814], ["N", 0.5, 0.5, 0.1814], ["N", 0.6667, 0.8333, 0.1814], ["N", 0.5, 0.0, 0.1814], ["N", 0.6667, 0.3333, 0.1814], ["N", 0.8333, 0.6667, 0.1814], ["N", 0.8333, 0.1667, 0.1814], ["Ga", 0.0, 0.5, 0.2235], ["Ga", 0.1667, 0.8333, 0.2235], ["Ga", 0.0, 0.0, 0.2235], ["Ga", 0.1667, 0.3333, 0.2235], ["Ga", 0.3333, 0.6667, 0.2235], ["Ga", 0.3333, 0.1667, 0.2235], ["Ga", 0.5, 0.5, 0.2235], ["Ga", 0.6667, 0.8333, 0.2235], ["Ga", 0.5, 0.0, 0.2235], ["Ga", 0.6667, 0.3333, 0.2235], ["Ga", 0.8333, 0.6667, 0.2235], ["Ga", 0.8333, 0.1667, 0.2235], ["N", 0.1667, 0.6667, 0.2373], ["N", 0.3333, 1.0, 0.2373], ["N", 0.1667, 0.1667, 0.2373], ["N", 0.3333, 0.5, 0.2373], ["N", 0.5, 0.8333, 0.2373], ["N", 0.5, 0.3333, 0.2373], ["N", 0.6667, 0.6667, 0.2373], ["N", 0.8333, 1.0, 0.2373], ["N", 0.6667, 0.1667, 0.2373], ["N", 0.8333, 0.5, 0.2373], ["N", 0.0, 0.8333, 0.2373], ["N", 1.0, 0.3333, 0.2373], ["H", 0.3333, 1.0, 0.2593], ["H", 0.1667, 0.1667, 0.2593], ["H", 0.3333, 0.5, 0.2593], ["H", 0.5, 0.8333, 0.2593], ["H", 0.6667, 0.6667, 0.2593], ["H", 0.6667, 0.1667, 0.2593], ["H", 0.8333, 0.5, 0.2593], ["H", 0.0, 0.8333, 0.2593], ["H", 1.0, 0.3333, 0.2593], ["O", 0.064, 0.5617, 0.7018], ["Hf", 0.1779, 0.696, 0.6681], ["O", 0.4236, 0.6521, 0.9087], ["O", 0.0186, 0.2111, 0.8544], ["O", 0.6796, 0.0124, 0.9138], ["O", 0.1358, 0.8896, 0.8635], ["Ga", 0.2584, 0.0213, 0.6657], ["O", 0.5626, 0.4752, 0.9028], ["O", 0.5157, 0.7741, 0.8578], ["O", 0.9952, 0.9883, 0.9602], ["Ga", 0.6489, 0.9061, 0.7688], ["Hf", 0.8609, 0.0828, 0.8844], ["O", 0.8297, 0.3205, 0.9115], ["O", 0.1089, 0.6395, 0.7979], ["O", 0.3652, 0.493, 0.8583], ["Hf", 0.4754, 0.959, 0.7193], ["Hf", 0.6992, 0.1792, 0.6654], ["O", 0.6438, 0.8197, 0.6448], ["Ga", 0.9782, 0.348, 0.9367], ["O", 0.7789, 0.8706, 0.7531], ["Hf", 0.56, 0.6203, 0.8753], ["O", 0.8639, 0.9461, 0.8534], ["O", 0.2663, 0.8019, 0.9154], ["O", 0.331, 0.6897, 0.6418], ["O", 0.6848, 0.9282, 0.8072], ["O", 0.2128, 0.865, 0.6417], ["O", 0.5015, 0.3764, 0.6954], ["O", 0.3694, 0.8115, 0.8091], ["O", 0.7365, 0.0813, 0.7488], ["O", 0.8671, 0.2296, 0.7956], ["Hf", 0.921, 0.8085, 0.8613], ["O", 0.2251, 0.9146, 0.7843], ["O", 0.0932, 0.8504, 0.6873], ["O", 0.201, 0.1348, 0.6914], ["O", 0.7184, 0.3387, 0.6936], ["O", 0.7342, 0.6617, 0.7873], ["O", 0.4617, 0.4723, 0.9606], ["Hf", 0.2723, 0.7548, 0.7696], ["O", 0.5652, 0.0868, 0.7983], ["Hf", 0.8914, 0.5425, 0.7252], ["Hf", 0.3229, 0.9805, 0.9402], ["O", 0.0208, 0.9618, 0.7391], ["O", 0.4748, 0.8331, 0.7528], ["O", 0.8555, 0.6738, 0.9612], ["Ga", 0.7087, 0.4921, 0.7865], ["O", 0.9911, 0.0396, 0.7929], ["Hf", 0.1769, 0.8134, 0.8253], ["O", 0.4255, 0.9346, 0.8715], ["O", 0.701, 0.4258, 0.7458], ["O", 0.8047, 0.6243, 0.696], ["Hf", 0.9017, 0.0599, 0.7307], ["Hf", 0.539, 0.9513, 0.833], ["O", 0.526, 0.1447, 0.7438], ["Hf", 0.3176, 0.0533, 0.8741], ["Hf", 0.3308, 0.7279, 0.8783], ["Hf", 0.7104, 0.2392, 0.7735], ["O", 0.6242, 0.31, 0.9589], ["O", 0.1397, 0.522, 0.9189], ["Hf", 0.3894, 0.1305, 0.7927], ["O", 0.1591, 0.8188, 0.962], ["Ga", 0.5022, 0.8412, 0.6582], ["O", 0.9538, 0.9732, 0.9043], ["O", 0.2818, 0.224, 0.8094], ["Hf", 0.907, 0.8178, 0.6744], ["Hf", 0.879, 0.091, 0.8203], ["O", 0.0726, 0.2409, 0.7472], ["Hf", 0.8522, 0.8093, 0.9338], ["Hf", 0.1037, 0.4085, 0.7201], ["Hf", 0.027, 0.4399, 0.7862], ["Hf", 0.4818, 0.3395, 0.932], ["Hf", 0.674, 0.1818, 0.9323], ["O", 0.3554, 0.0337, 0.8317], ["O", 0.8345, 0.4323, 0.7947], ["O", 0.8092, 0.6612, 0.6429], ["O", 0.6965, 0.8331, 0.9623], ["O", 0.3117, 0.1452, 0.9608], ["O", 0.9474, 0.7238, 0.9078], ["O", 0.2635, 0.4368, 0.6968], ["O", 0.9796, 0.7964, 0.8196], ["O", 0.0358, 0.5591, 0.6424], ["O", 0.3364, 0.1762, 0.6424], ["Ga", 0.157, 0.2079, 0.7793], ["O", 0.1385, 0.3399, 0.9619], ["O", 0.9228, 0.3885, 0.7457], ["O", 0.3885, 0.0629, 0.6959], ["O", 0.7316, 0.6495, 0.8574], ["O", 0.8477, 0.168, 0.643], ["O", 0.2921, 0.319, 0.9203], ["O", 0.6395, 0.0269, 0.6924], ["O", 0.1398, 0.3492, 0.8035], ["O", 0.3809, 0.8037, 0.6888], ["O", 0.2883, 0.2076, 0.8667], ["O", 0.4795, 0.1507, 0.9138], ["Hf", 0.2969, 0.4939, 0.9367], ["O", 0.875, 0.964, 0.6916], ["Hf", 0.117, 0.1299, 0.9294], ["O", 0.6776, 0.3325, 0.6405], ["Hf", 0.6687, 0.4759, 0.6664], ["O", 0.1484, 0.2862, 0.6452], ["O", 0.1903, 0.5472, 0.7553], ["O", 0.1731, 0.6705, 0.8543], ["O", 0.8243, 0.2032, 0.9618], ["O", 0.537, 0.0192, 0.6418], ["Hf", 0.0642, 0.6637, 0.9309], ["Ga", 0.5664, 0.2947, 0.7206], ["Ga", 0.9798, 0.1351, 0.6643], ["O", 0.4983, 0.4694, 0.6452], ["O", 0.2847, 0.162, 0.7564], ["O", 0.9903, 0.9847, 0.6435], ["O", 0.9594, 0.6939, 0.7521], ["O", 0.2071, 0.021, 0.9134], ["O", 0.5635, 0.3155, 0.7921], ["O", 0.5034, 0.9844, 0.9585], ["Hf", 0.3187, 0.328, 0.6723], ["O", 0.9596, 0.226, 0.6974], ["O", 0.99, 0.5032, 0.9606], ["Hf", 0.9155, 0.8218, 0.7766], ["O", 0.3818, 0.6765, 0.9616], ["Hf", 0.2269, 0.3136, 0.8421], ["Hf", 0.2093, 0.0118, 0.7267], ["Hf", 0.5612, 0.8244, 0.9339], ["O", 0.7344, 0.0877, 0.8527], ["O", 0.0021, 0.2148, 0.915], ["O", 0.6824, 0.766, 0.9098], ["O", 0.2686, 0.8643, 0.7339]]}, "definitions": "The barrier for holes is the channel's valence edge less the insulator's, and that for electrons is the insulator's conduction edge less the channel's. By our own rule, the glass's valence edge passes over one filled level for every 20 anions, which in oxides usually puts it 0.2 to 0.7 eV under the highest, and with nitrogen can put it further. Its conduction edge passes over up to as many empty levels that are spread over fewer than ten atoms.", "run_times": ["r²SCAN and HSE06 on the channel's crystal (4 atoms): 11 s on 16 vCPUs (Intel Xeon).", "melt, quench and vibrations of the glass with PET-MAD, 6 runs (116 atoms): 2,748 to 3,529 s each on 4 vCPUs (AMD EPYC).", "r²SCAN relaxation of the glass in the DFT code, 6 runs (116 atoms): 183 to 1,103 s each on 16 vCPUs (AMD EPYC).", "levels of the glass in the DFT code, once with HSE06 and twice with dielectric-dependent PBE0, 6 runs (116 atoms): 951 to 1,694 s each on 16 vCPUs (AMD EPYC).", "melt and quench of the insulator on the channel with PET-MAD, 10 runs (293 atoms): 785 to 4,242 s each on 16 vCPUs (AMD EPYC, Intel Xeon).", "r²SCAN relaxation of the stack in the DFT code, 10 runs (383 atoms): 478 to 972 s each on 16 vCPUs (AMD EPYC)."]}